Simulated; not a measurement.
{"formula": "Y3Mg3IrCuZn", "space_group": "P-6", "property": "relaxed structure and formation energy", "method": {"name": "r²SCAN", "program": "dft", "known_error": "On alloys and other crystals with few anions or none in our tests, it missed measured formation enthalpies by 0.05 eV per atom and volumes by 1.5% on average. Its competing phases and elements may have used any of our builds. Put on one zero, their energies agreed within 0.13 meV per atom in nine of ten, but about one magnetic run in fifty ended in another state."}, "notes": ["A learned potential took the relaxation's first steps, and DFT finished it. No distortion of lower symmetry was looked for, except any that an order of spins or orbitals brings, so the crystal may be unstable against one.", "The values with spin–orbit coupling rest on a further run, with no atom moved. All the others leave it out.", "The hull is built from a list of measured and predicted phases of these elements, in the same method. Most of those were relaxed by a learned potential and then loosely by DFT, which in a few left the potential's cell as it was.", "In our tests the cohesive energies of 22 transition metals missed by 0.4 eV per atom on average, and a compound carries its elements' errors in proportion.", "The states at the Fermi level are averaged over about 0.1 eV.", "The formation energy is relative to hcp Y (ferromagnetic in r²SCAN, unlike the real metal; the moments lower that metal by about 40 meV per Y atom), hcp Mg, fcc Ir, fcc Cu and hcp Zn.", "Our list of phases has no other structure of this formula, so none was compared."], "structure": {"cell": {"a": 7.552, "c": 3.935}, "sites": [["Y", "3j", 0.3103, 0.0689, 0], ["Mg", "3k", 0.0887, 0.6639, 0.5], ["Ir", "1b", 0, 0, 0.5], ["Cu", "1c", "1/3", "2/3", 0], ["Zn", "1f", "2/3", "1/3", 0.5]], "relaxed_in": "r²SCAN", "before_relaxation": {"source": "a calculated one from the Open Quantum Materials Database", "space_group": "P-6", "cell": {"a": 7.535, "c": 3.969}, "sites": [["Y", "3j", 0.3112, 0.069, 0], ["Mg", "3k", 0.0898, 0.6672, 0.5], ["Ir", "1b", 0, 0, 0.5], ["Cu", "1c", "1/3", "2/3", 0], ["Zn", "1f", "2/3", "1/3", 0.5]]}}, "values": {"formation_energy_eV_per_atom": -0.429, "energy_above_hull_meV_per_atom": 0, "cohesive_energy_eV_per_atom": 3.76, "band_gap_eV": 0.0, "states_at_fermi_level_per_eV_per_atom": 0.88, "unenhanced_sommerfeld_coefficient_mJ_per_K2_per_mol_of_atoms": 2.08, "density_g_per_cm3": 5.65, "volume_Å3_per_atom": 21.6, "magnetic_order": "none", "formation_energy_with_spin_orbit_eV_per_atom": -0.426, "band_gap_with_spin_orbit_eV": 0.0, "states_at_fermi_level_with_spin_orbit_per_eV_per_atom": 0.84, "dimensions_of_bonding": 3, "is_polar": false, "nearest_neighbours_Å": {"Mg–Cu": 2.69, "Mg–Zn": 2.9, "Y–Ir": 2.9}, "neighbours": {"Y": "2 Ir at 2.90 Å, 2 Zn at 3.12 Å, 1 Cu at 3.13 Å, 6 Mg (2 at 3.26, 2 at 3.30 and 2 at 3.42 Å) and 2 Y at 3.69 Å", "Mg": "2 Cu at 2.69 Å, 1 Zn at 2.90 Å, 1 Ir at 2.93 Å, 2 Mg at 3.18 Å and 6 Y (2 at 3.26, 2 at 3.30 and 2 at 3.42 Å)", "Ir": "6 Y at 2.90 Å and 3 Mg at 2.93 Å", "Cu": "6 Mg at 2.69 Å and 3 Y at 3.13 Å", "Zn": "3 Mg at 2.90 Å and 6 Y at 3.12 Å"}, "shortest_distances_of_other_pairs_Å": {"Ir–Ir": 3.93, "Cu–Cu": 3.93, "Zn–Zn": 3.93}, "lowest_mixture_of_other_formulas": [{"formula": "Y3Mg3Ir2Cu", "space_group": "P-62m", "share_of_atoms": 0.5, "formation_energy_eV_per_atom": -0.544, "structure_is_from": "OQMD"}, {"formula": "Y3Mg3CuZn2", "space_group": "P-62m", "share_of_atoms": 0.5, "formation_energy_eV_per_atom": -0.284, "structure_is_from": "OQMD"}], "energy_above_that_mixture_meV_per_atom": -15}, "notes_on_the_results": {"notes": ["No lower state came from starting with parallel or opposed spins."]}, "run_times": {"relaxation_and_ground_state": ["The learned potential PET-MAD, first guess at the structure, which DFT may not use (9 atoms): 15 s on 4 vCPUs (AMD EPYC).", "r²SCAN single point, 9 runs (9 atoms): from 10 s (225 k-points, light settings) to 21 s (225 k-points, spin-polarised, light settings) on 4 vCPUs (AMD EPYC), summing to 2.5 min.", "r²SCAN single point, 10 runs (spin-polarised, light settings): from 13 s (18 atoms, 5×5×5 k-mesh) to 46 s (18 atoms, 162 k-points) on 16 vCPUs (AMD EPYC), summing to 4.4 min.", "r²SCAN relaxation, 2 runs (9 atoms): 13 s (250 k-points, 6 steps) and 18 s (637 k-points, 5 steps) on 16 vCPUs (AMD EPYC).", "r²SCAN single point with band energies (9 atoms, 270 k-points, bands at 152 k-points): 13 s on 16 vCPUs (AMD EPYC).", "r²SCAN single point with density of states (9 atoms, 128 k-points, 1,024-point k-mesh for the density of states): 22 s on 4 vCPUs (AMD EPYC).", "r²SCAN+SOC single point with density of states (9 atoms, 128 k-points, 1,024-point k-mesh for the density of states): 22 s on 16 vCPUs (AMD EPYC).", "Together these used 1.7 vCPU-hours."]}}